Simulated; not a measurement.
{"formula": "MnSn(PO4)2", "space_group": "P2_1/m", "property": "orbital make-up of the electronic states", "method": {"name": "r²SCAN+U (U = 1.7 eV on Mn), with Löwdin's projections of the states", "program": "our DFT code", "known_error": "In our tests on eleven compounds of Cr to Ni, VASP's U, which acts on other orbitals than our DFT code's, gave the d states 1 to 9 points more of the valence edge, in one made the lowest empty state another band's, and moved the d states' centre up by up to 0.4 eV and the anion's p down by up to 0.6 in the five where those were compared, while another choice of orbitals often changes a share by 10 to 60% of itself."}, "notes": ["Our DFT code projects the states on free atoms' orbitals, made orthogonal by Löwdin's method, and our own script averages over energy, so counts and shares are approximate.", "A shell's centre is the mean energy of the middle 80% of its filled states, over all its element's atoms, and its marks are the means around their 10% and 90% points. Its count includes its share of the bonds, so a formally empty shell has one too.", "What a shell has below the lowest energy that is counted, as in the 2s bands of N, O and F, is left out, so its count can be short.", "Energies are from the valence-band top, and states are counted down to −12 eV, or −17 for Sn 5s. A shell may have gaps between its marks, so its centre is a mean and needn't be a level. Weight in a distant band can pull a mark far out, and the centre too.", "The U lowers the filled states of the shell that it acts on and raises the empty ones, so these figures depend on its size.", "The shares of the highest filled and the lowest empty state are means over any states that are degenerate with them. Those within 0.3 eV can differ, since a flatter band nearby can outweigh that state.", "The rest of the states lies in shells that aren't named, such as most elements' outer s, or in no orbital, as between the atoms. Most metals' empty p shells aren't projected on, so their neighbours' counts and shares take in part of that weight.", "These states are calculated without spin–orbit coupling, which would split Sn 5p.", "The remaining notes are on the crystal's structure and ground state.", "In our tests on oxides of divalent Mn or Ni, the gap in r²SCAN with a U was mostly too narrow, by up to 1.8 eV.", "r²SCAN+U can choose the wrong magnetic order, or give one to a crystal that really has none."], "values": {"filled_shells": {"Mn 3d": {"electrons_per_atom": 5.2, "centre_eV": -2.18, "lower_mark_eV": -5.0, "upper_mark_eV": -0.4}, "Sn 5s": {"electrons_per_atom": 0.6, "centre_eV": -9.45, "lower_mark_eV": -11.0, "upper_mark_eV": -5.8}, "Sn 5p": {"electrons_per_atom": 0.9, "centre_eV": -6.89, "lower_mark_eV": -9.6, "upper_mark_eV": -4.1}, "P 3p": {"electrons_per_atom": 1.1, "centre_eV": -6.6, "lower_mark_eV": -8.0, "upper_mark_eV": -4.0}, "O 2p": {"electrons_per_atom": 5.0, "centre_eV": -4.45, "lower_mark_eV": -8.0, "upper_mark_eV": -2.1}}, "shares_within_0.3_eV_of_the_valence_band_top_percent": {"Mn 3d": 59, "O 2p": 33, "P 3p": 1, "the rest": 6}, "shares_within_0.3_eV_of_the_conduction_band_bottom_percent": {"Sn 5s": 47, "O 2p": 17, "P 3p": 5, "Sn 5p": 2, "Mn 3d": 1, "the rest": 28}, "shares_of_the_highest_filled_state_percent": {"Mn 3d": 58, "O 2p": 35, "P 3p": 1, "the rest": 6}, "shares_of_the_lowest_empty_state_percent": {"Sn 5s": 46, "O 2p": 14, "P 3p": 4, "Sn 5p": 1, "Mn 3d": 1, "the rest": 33}}, "structure": {"cell": {"a": 4.952, "b": 5.975, "c": 10.026, "beta": 90.64}, "sites": [["Mn", "2e", 0.0724, 0.25, 0.2234], ["Sn", "2e", 0.435, 0.25, 0.7189], ["P", "2e", 0.6069, 0.25, 0.4129], ["P", "2e", 0.8677, 0.25, 0.9042], ["O", "2e", 0.1675, 0.25, 0.8667], ["O", "2e", 0.307, 0.25, 0.395], ["O", "2e", 0.6865, 0.25, 0.5621], ["O", "2e", 0.8407, 0.25, 0.0521], ["O", "4f", 0.2864, 0.5523, 0.1676], ["O", "4f", 0.253, 0.5459, 0.6569]], "relaxed_in": "r²SCAN+U (U = 1.7 eV on Mn)", "starting_structure": "a calculated one from the Materials Project"}, "ground_state": {"method": "r²SCAN+U", "program": "our DFT code", "energy_above_hull_meV_per_atom": 32, "magnetic_order": "antiferromagnetic"}, "run_times": {"this_property": ["Our DFT code, r²SCAN+U single point with density of states (48 atoms, 48 k-points, 384-point k-mesh for the density of states, spin-polarised): 8.2 min on 16 vCPUs (AMD EPYC)."]}}